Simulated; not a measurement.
{"formula": "Ba3Si6O9N4", "space_group": "P3", "property": "electric field gradients and quadrupole couplings", "method": {"name": "r²SCAN", "program": "dft", "known_error": "In our tests on 74 crystals, 83 quadrupole couplings of various elements lay typically 10% from the measured ones, and within 25% four times in five, though small ones can be far off."}, "notes": ["The gradients are for atoms at rest. Vzz is the tensor's principal value of largest size. A coupling is the size of eQVzz/h, for the isotope's tabulated quadrupole moment Q (Stone, IAEA, INDC(NDS)-0833, 2021). A site's number counts its element's sites in the structure's order.", "The remaining notes are on the crystal's structure and ground state.", "The gap in r²SCAN is typically 20 to 30% too narrow, by our tests."], "caution": "Some of these results are doubtful; see the notes after them.", "values": {"sites": {"Ba1": {"Vzz_1e21_V_per_m2": 3.71, "asymmetry": 0.0, "isotope": "137Ba", "quadrupole_coupling_size_MHz": 21.2, "highest_NQR_line_MHz": 10.6}, "Ba2": {"Vzz_1e21_V_per_m2": 13.3, "asymmetry": 0.0, "isotope": "137Ba", "quadrupole_coupling_size_MHz": 76.0, "highest_NQR_line_MHz": 38.0}, "Ba3": {"Vzz_1e21_V_per_m2": 11.0, "asymmetry": 0.0, "isotope": "137Ba", "quadrupole_coupling_size_MHz": 62.8, "highest_NQR_line_MHz": 31.4}, "Si1": {"Vzz_1e21_V_per_m2": 2.7, "asymmetry": 0.98}, "Si2": {"Vzz_1e21_V_per_m2": -3.28, "asymmetry": 0.63}, "O1": {"Vzz_1e21_V_per_m2": 3.82, "asymmetry": 0.24, "isotope": "17O", "quadrupole_coupling_size_MHz": 2.36, "highest_NQR_line_MHz": 0.701}, "O2": {"Vzz_1e21_V_per_m2": 7.72, "asymmetry": 0.36, "isotope": "17O", "quadrupole_coupling_size_MHz": 4.78, "highest_NQR_line_MHz": 1.4}, "O3": {"Vzz_1e21_V_per_m2": 3.76, "asymmetry": 0.52, "isotope": "17O", "quadrupole_coupling_size_MHz": 2.33, "highest_NQR_line_MHz": 0.667}, "N1": {"Vzz_1e21_V_per_m2": -3.03, "asymmetry": 0.0, "Vzz_axis": "along c", "isotope": "14N", "quadrupole_coupling_size_MHz": 1.5, "highest_NQR_line_MHz": 1.12}, "N2": {"Vzz_1e21_V_per_m2": -4.14, "asymmetry": 0.14, "Vzz_axis": "at 87° to its shortest bond (to Si)", "isotope": "14N", "quadrupole_coupling_size_MHz": 2.05, "highest_NQR_line_MHz": 1.6}}}, "structure": {"cell": {"a": 7.256, "c": 6.794}, "sites": [["Ba", "1a", 0, 0, 0], ["Ba", "1b", "1/3", "2/3", 0.1279], ["Ba", "1c", "2/3", "1/3", 0.1893], ["Si", "3d", 0.0403, 0.7868, 0.4844], ["Si", "3d", 0.451, 0.0739, 0.6963], ["O", "3d", 0.0097, 0.7205, 0.257], ["O", "3d", 0.1187, 0.4106, 0.5449], ["O", "3d", 0.3925, 0.016, 0.9229], ["N", "1a", 0, 0, 0.5334], ["N", "3d", 0.4251, 0.2942, 0.6321]], "relaxed_in": "r²SCAN", "starting_structure": "a calculated one from the Materials Project"}, "ground_state": {"method": "r²SCAN", "program": "dft", "energy_above_hull_meV_per_atom": 0, "magnetic_order": "none"}, "notes_on_the_results": {"notes": ["By Löwdin's projections, N1's p orbital along the axis of Vzz holds 1.66 electrons, and the two across it 1.48 each on average; N2's p orbital along the axis of Vzz holds 1.68 electrons, and the two across it 1.48 each on average. These counts move charge from anions to cations, so they compare only between sites with like neighbours, and to about 0.03 electron. They can explain a change of tens of percent in a gradient, but no smaller one.", "Where the asymmetry is near 1, Vzz's sign and axis say little."]}, "run_times": {"this_property": ["r²SCAN single point with electric field gradients (22 atoms, 150 k-points): 5 s on 16 vCPUs (AMD EPYC).", "r²SCAN single point (22 atoms, 150 k-points): 8 s on 16 vCPUs (AMD EPYC).", "Together these used 3.5 vCPU-minutes."]}}